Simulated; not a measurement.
{"property": "capture of carriers at a defect's level", "host": "bixbyite In₂O₃", "formula": "In2O3", "space_group": "Ia-3", "defect": "an interstitial N", "symbol": "N_i", "level": "(+3/+2)", "series": ["Capture at the levels of N_i in bixbyite In₂O₃", "Capture at the (+3/+2) level of N_i in bixbyite In₂O₃, alone and with a neighbouring defect", "Capture at the (+3/+2) level of interstitials in bixbyite In₂O₃", "Capture at the (+3/+2) level of interstitial N, in several hosts"], "method": "Every value is calculated by DFT, and not measured, in our plane-wave PAW DFT code. Each is under its method's name: the screened hybrid HSE06; DD-r²SCAN, which is r²SCAN with a share of 1/ε∞ = 0.232 of unscreened exact exchange; the middle-range hybrid HISS; or plain r²SCAN, whose gap is too narrow. The cell has 160 sites, on r²SCAN's lattice, with one mean-value k-point and smooth cutoffs centred on 510 eV (HSE06 and HISS) and 540 eV (DD-r²SCAN and r²SCAN). Each charge's start came from a search of many sites, shapes and spins in r²SCAN and HSE06. HSE06 relaxed those starts. To find two states that a downhill path joins, one charge's structure is then given the other charge and relaxed. Each method relaxed both states at those spins, and followed each along the line through the minima, with closed shells kept unpolarised. Lower electronic states were searched for at both minima's structures, and not at the other points. The points take a looser SCF tolerance than the default, which moved a test's energy by under 0.2 meV. Where the carrier leaves its orbital on the defect, the difference of the two curves is extended as a straight line. Levels have Kumagai and Oba's correction (Phys. Rev. B 89, 195205), and count from that method's own band edges. The ions beyond the cell are added, as a second vibration that a point charge displaces, to the relaxation energies, Huang–Rhys factors, light, barriers and cross-sections. Cross-sections follow Alkauskas, Yan and Van de Walle (Phys. Rev. B 90, 075202), on each method's anharmonic curves. All take HSE06's electron–phonon coupling with the bands within 26 meV of the edge, uncorrected for the cell's charge, and a point charge's Sommerfeld factor at HSE06's harmonic mean mass. That analysis is by our own code. There is no spin–orbit coupling, dispersion term, vibrational entropy or narrowing of the gap by vibrations.", "lab_check": {"result": "This kind missed most of the marks that were set before it was compared with measurements. Only its levels passed. The figures are HSE06's, mostly for Si, Ge and GaN, and no gate oxide or silicon nitride was checked.", "levels": "Passed in HSE06 and DD-r²SCAN, and missed in the other two. 55 of 57 were found, and missed by 0.13 eV on average (10% of the gap), and by up to 0.67. DD-r²SCAN's missed by 0.13, HISS's by 0.18 and r²SCAN's by 0.28. Differences within a host missed by 0.14 eV, which is 90% of their mean size, though those over 0.2 eV had the right sign in 93% of pairs. The only three in oxides (Ga₂O₃ and ZnO) were all about 0.4 eV too shallow (34 to 71% of their depth). HSE06's gaps of GaN and AlN are 8% too narrow, and the other hybrids' 5 to 16% too wide. Oxides' gaps may be further off.", "relaxation_energies": "Missed. 20 were too large by 0.17 eV on average (53% of the measured mean), as an offset and not a factor, and the other hybrids' were larger still. In GaN about 0.07 eV of that comes from how the measured ones are defined. Changes within a host were good to 28%, and those over 0.1 eV had the right sign in 96% of pairs. Ten phonon energies were 37% too low, largely as they leave out the ions beyond the cell.", "light": "Missed. All 16 energies were too low, by 0.45 eV on average (17%; DD-r²SCAN's missed by 12% and HISS's by 11%) and by up to 1.3 in ZnO, though changes over 0.2 eV within a host all had the right sign. Ten widths in GaN were within 11% on average, but their order was unreliable.", "cross_sections": "Missed badly. 30 of 44 got a value. The 16 that release under three times their relaxation energy were off by a median factor of 10, and by up to 10⁵. The other 14 were off by a median factor of about 6,000, and by up to 10¹⁰ or more, nearly all too low, as were all 7 at attractive centres.", "barriers": "Missed. The cross-sections' own had a value for only 11, which missed by 0.02 eV on average, or as much as their size. Of the 16 classical barriers on the curves, 8 were under 0.1 eV, and the rest were 0.12 to 2.3 eV. So a high barrier or a small cross-section here doesn't show that the real capture is slow."}, "known_error": "A random sample, of 69 levels of 25 defects, was repeated in HSE06 in a cell about twice as large, at one k-point. In gaps over 2 eV the levels moved by 0.3% of the gap on average, the relaxation energies by 1.5% of their mean and the barriers by 5% of theirs. In narrower gaps those were 1.3%, 7% and 27%, the last mostly in a few cases. Cross-sections typically moved under twofold, but at worst by over 10⁵ (in Ge). By the later, fuller set of those repeats, about one in nine distances between the minima, and one in seven Huang–Rhys factors, moved by 10% or more. Searching 26 crossings in all coordinates changed their barriers by about 20% of their mean, and lowered 5 by over 0.1 eV. In a small cell, VASP's HSE06 repeated 172 sums of the two relaxation energies to 0.3% of their mean in the wider gaps, and to 0.5% in the narrower. In one more it ended in another electronic state, and was 55% higher. A barrier that rests on an extended curve is rough. Searching 47 defects again, with three times the random moves, found a state that was over 0.1 eV lower at 5 of their 154 stable charges (3%), all in oxides.", "definitions": "Q is the mass-weighted distance along the straight line from the higher charge's minimum (x = 0) to the lower's (x = 1). A charge's relaxation energy is its energy at the other's structure above its own minimum. Its phonon energy is from the cell's curvature along Q about that minimum, and its Huang–Rhys factor counts the phonons in its relaxation. A barrier on the curves is the least classical energy at which the two states meet, with the carrier at its band's edge. Tunnelling or a crossing off the line can make a real activation energy far lower, and a repulsive centre's field adds to it. Marcus's is (released − λ)²/4λ, for the mean relaxation energy λ, where the two are within twofold. A capture is inverted if it releases more than the final charge's relaxation energy. Light's energies are vertical ones, between the level and that band's edge. They're given where they lie in the gap and both charges keep the carrier on the defect, and don't show that it glows. A width is at half height, for a Gaussian. It takes one vibration along the line for all those in the cell, and so is narrower than they would give wherever soft and stiff ones both take part. A cross-section is for direct capture by many phonons alone, into one final structure, and is the coefficient over √(3kT/m), with the density-of-states mass. It leaves out capture through excited or hydrogen-like states, other vibrations, Auger capture and light, so a real one can be far larger. The carrier is taken to be in its band, though many oxides trap holes by themselves. A host's atom between the sites, with an empty site beside it, has sometimes just swung aside by about 1 Å, with its bonds whole. A small v is a vacancy.", "notes_with_values_in_HSE06_unless_they_name_another_method": ["In this host HSE06 traps a hole with no defect, about 0.12 eV from its band's edge. So a defect binds one only by as much as its level is deeper than that.", "Some of these results are doubtful; see the notes after them."], "band_gap_eV": {"HSE06": 2.6, "DD-r²SCAN": 3.52, "HISS": 3.55, "r²SCAN": 1.67}, "level_above_valence_band_eV": {"HSE06": 1.0, "DD-r²SCAN": 1.28, "HISS": 1.33, "r²SCAN": 0.25}, "distance_between_the_minima_u½Å": {"HSE06": 4.29, "DD-r²SCAN": 4.35, "HISS": 4.3, "r²SCAN": 5.48}, "longest_move_of_an_atom_Å": {"HSE06": 0.57, "DD-r²SCAN": 0.58, "HISS": 0.6, "r²SCAN": 0.71}, "part_of_each_relaxation_energy_from_ions_beyond_the_cell_eV": 0.22, "states": [{"charge": 3, "net_spin_μB": 0, "structure_in_HSE06": "One N lies between the sites, with 2 O at 1.24 Å. Of the host's other atoms, these have drawn apart: In–O from 2.18 to 2.85 Å and In–O from 2.18 to 2.84 Å.", "relaxation_energy_eV": {"HSE06": 1.38, "DD-r²SCAN": 1.47, "HISS": 1.54, "r²SCAN": 1.08}, "phonon_energy_meV": {"HSE06": 27, "DD-r²SCAN": 28, "HISS": 28, "r²SCAN": 34}, "Huang_Rhys_factor": {"HSE06": 46.0, "DD-r²SCAN": 47.0, "HISS": 50.0, "r²SCAN": 29.0}}, {"charge": 2, "net_spin_μB": 1, "structure_in_HSE06": "One N lies between the sites, with 2 O at 1.33 Å and 1 In at 2.29 Å. Of the host's other atoms, these have drawn apart: In–O from 2.18 to 2.96 Å and In–O from 2.23 to 3.02 Å.", "relaxation_is_a_rough_one_from_an_extended_curve_in": "HSE06", "relaxation_energy_eV": {"HSE06": 1.57, "DD-r²SCAN": 1.57, "HISS": 1.66, "r²SCAN": 1.26}, "phonon_energy_meV": {"HSE06": 40, "DD-r²SCAN": 42, "HISS": 43, "r²SCAN": 43}, "Huang_Rhys_factor": {"HSE06": 36.0, "DD-r²SCAN": 35.0, "HISS": 36.0, "r²SCAN": 27.0}}], "electron_capture": {"reaction": "N_i(+3) + e⁻ → N_i(+2)", "centre": "attractive", "energy_released_eV": {"HSE06": 1.61, "DD-r²SCAN": 2.24, "HISS": 2.21, "r²SCAN": 1.42}, "barrier_rests_on_an_extended_curve_in": "HSE06 and r²SCAN", "barrier_on_the_curves_eV": {"HSE06": 0.0, "DD-r²SCAN": "not found, as the level stops moving", "HISS": "not found, as the level stops moving", "r²SCAN": "0.1 to 0.3, by where the extension begins"}, "Marcus's_barrier_eV": {"HSE06": 0.0, "DD-r²SCAN": 0.09, "HISS": 0.06, "r²SCAN": 0.01}, "emitted_light_eV": {"DD-r²SCAN": 0.67, "HISS": 0.56, "r²SCAN": 0.16}, "direct_multiphonon_cross_section_at_300_K_cm²": {"HSE06": 2.1e-14}, "in_HSE06": {"coupling_eV_per_u½Å": 0.0059, "coupling_taken_at": "N_i(+2)", "Sommerfeld_factor_at_300_K": 22.0, "coefficient_at_300_K_cm³_per_s": 5.2e-07, "cross_section_cm²": {"150 K": 4.7e-14, "450 K": 1.2e-14}, "its_activation_energy_near_300_K_eV": -0.03}}, "hole_capture": {"reaction": "N_i(+2) + h⁺ → N_i(+3)", "centre": "repulsive", "energy_released_eV": {"HSE06": 1.0, "DD-r²SCAN": 1.28, "HISS": 1.33, "r²SCAN": 0.25}, "barrier_on_the_curves_eV": {"HSE06": 0.04, "DD-r²SCAN": 0.01, "HISS": 0.01}, "Marcus's_barrier_eV": {"HSE06": 0.04, "DD-r²SCAN": 0.01, "HISS": 0.01, "r²SCAN": 0.18}, "absorbed_light_that_frees_the_carrier_eV": {"DD-r²SCAN": 2.85, "HISS": 2.99, "r²SCAN": 1.51}, "doubts_on_the_cross_section": "In HSE06 the curves cross close to the minimum at which the coupling was taken, where a coupling that is linear in the move vanishes, so the cross-section may be off tenfold or more, mostly by being too small. A point charge overstates the repulsion of so heavy or weakly screened a carrier.", "direct_multiphonon_cross_section_at_300_K_cm²": {"HSE06": "under 1e-24"}, "in_HSE06": {"coupling_eV_per_u½Å": 0.014, "coupling_taken_at": "N_i(+2)", "Sommerfeld_factor_at_300_K": 2.3e-10}}, "agreement_between_methods": {"the_level_lies": {"in the gap's lower half": "HSE06, DD-r²SCAN, HISS and r²SCAN"}, "the_electron's_capture_is": {"inverted": "HSE06, DD-r²SCAN, HISS and r²SCAN"}, "the_hole's_capture_is": {"not inverted": "HSE06, DD-r²SCAN, HISS and r²SCAN"}, "range_of_λ_among_the_hybrids_as_percent_of_its_mean": 8}, "atoms_in_HSE06": {"orbital_that_takes_the_carrier": "By Löwdin's projections at x = 0.4 and one k-point, which can make like atoms differ, it has 49% on N1 (mostly p), 18% on O2 (mostly p) and 18% on O1 (mostly p), and 1% on the half of the atoms that is furthest from the defect.", "bonds_and_near_distances_that_change_most_Å_from_+3_to_+2": ["In2–N1 2.862 → 2.288", "In5–O2 2.814 → 2.559", "In3–O2 2.434 → 2.274", "In1–N1 2.734 → 2.593", "O1–In4 2.434 → 2.322", "O1–N1 1.244 → 1.331"], "columns": "atom | place at x = 0, in Å from the defect's middle | move to x = 1, in Å | moments at x = 0 and 1, in μB | Bader charges likewise", "nearest_atoms": ["N1 | 0.00 0.00 0.00 | 0.01 0.56 -0.11 | 0.00 0.56 | 0.56 0.18", "O1 | -0.89 -0.53 -0.69 | 0.08 0.14 0.14 | 0.00 0.17 | -0.71 -0.83", "O2 | 0.89 0.53 -0.69 | 0.25 0.00 -0.13 | 0.00 0.15 | -0.71 -0.83", "O3 | 1.45 -1.26 1.70 | -0.03 0.06 -0.01 | 0.00 0.01 | -1.29 -1.30", "O4 | -1.45 1.26 1.70 | -0.09 -0.01 0.14 | 0.00 0.00 | -1.29 -1.31", "In1 | 0.00 0.00 -2.73 | 0.03 -0.05 0.10 | 0.00 0.01 | 1.94 1.96", "In2 | -0.03 2.72 0.88 | -0.07 -0.09 -0.02 | 0.00 0.02 | 1.94 1.97", "In3 | 2.73 0.24 0.87 | -0.04 0.03 -0.05 | 0.00 0.01 | 1.97 1.98", "In4 | -2.73 -0.24 0.87 | 0.07 0.01 -0.04 | 0.00 0.00 | 1.97 1.98", "In5 | 2.30 2.64 -1.91 | -0.04 -0.07 0.02 | 0.00 0.01 | 1.95 1.96"]}, "curves_in_HSE06": {"columns": "x | Q in u½Å | the cell's energy in eV above its own minimum, of N_i(+3) | of N_i(+2). Brackets mark a point that the curve leaves out, as one charge's electrons are changing their state there or before it, and a dash one that wasn't obtained.", "points": ["-0.97 | -4.15 | 2.594 | –", "-0.74 | -3.17 | 1.414 | –", "-0.52 | -2.23 | 0.629 | –", "-0.34 | -1.47 | 0.245 | (1.492)", "0.00 | 0.00 | 0.000 | (1.243)", "0.20 | 0.86 | 0.052 | 1.073", "0.40 | 1.72 | 0.178 | 0.782", "0.60 | 2.57 | 0.372 | 0.431", "0.80 | 3.43 | 0.678 | 0.128", "1.00 | 4.29 | 1.161 | 0.000", "1.22 | 5.22 | 1.934 | 0.192", "1.38 | 5.91 | 2.677 | 0.617", "1.56 | 6.68 | (3.682) | 1.410", "1.74 | 7.48 | (4.934) | 2.603"]}, "host_crystal": {"primitive_cell_Å": ["5.0785 5.0785 5.0785", "5.0785 -5.0785 -5.0785", "-5.0785 5.0785 -5.0785"], "supercell_matrix": [[-1, 1, 0], [-1, -1, -2], [-1, -2, -1]], "nearest_image_Å": 14.4, "means_over_directions_in_r²SCAN": {"optical_permittivity": 4.31, "static_permittivity": 10.5, "mean_longitudinal_optical_phonon_meV": 70}, "masses_of_one_band_and_valley_in_HSE06": {"electron": {"density_of_states": 0.22, "harmonic_mean": 0.22}, "hole": {"density_of_states": 5.0, "harmonic_mean": 4.4}}}, "notes_on_the_results": {"notes_with_values_in_HSE06_unless_they_name_another_method": ["At the other charge's structure N_i(+3) has a lower electronic state than the one whose values are given: by 0.06 eV in r²SCAN (net spin 0 μB).", "In DD-r²SCAN and HISS the level stops moving along the line before it reaches the conduction band. An excited state, which an extended curve may follow, or other motions could still take it there, so this doesn't show that electrons are captured slowly.", "In HISS an atom moves by over 0.6 Å, so one straight vibration describes the change only roughly.", "In r²SCAN an atom ended over 0.25 Å from its start, so the values are for another structure than HSE06's.", "In r²SCAN the relaxation energy of N_i(+2) is from a calculated point that the curves leave out, where the carrier has partly spread. The extended curve passes above it, at 2.46 eV, since the spreading lowers that point and the extension can overshoot.", "In r²SCAN the carrier changes its orbital on the defect between the minima. The curves keep to one orbital, so barriers beyond that change are less sure.", "In r²SCAN a curve has a hump between the minima, so the straight line is a poor path, and its barriers, phonon energies and cross-sections may be far off."]}, "run_times": ["HSE06 relaxation and search for lower electronic states in our DFT code, 3 runs (161 atoms): 23 to 32 s each on one H100.", "HSE06 in our DFT code: both charges' relaxations, the points of both curves, and the searches for lower electronic states (161 atoms): 232 s on one H100.", "HSE06 relaxation of the perfect supercell, and band edges in the primitive cell, in our DFT code (160 atoms): 18 s on one H200.", "HSE06 electron–phonon couplings with the band edges in our DFT code (161 atoms): 223 s on one H100.", "DD-r²SCAN in our DFT code: both charges' relaxations, the points of both curves, and the searches for lower electronic states (161 atoms): 305 s on one H100.", "DD-r²SCAN relaxation of the perfect supercell, and band edges in the primitive cell, in our DFT code (160 atoms): 17 s on one H100.", "HISS in our DFT code: both charges' relaxations, the points of both curves, and the searches for lower electronic states (161 atoms): 282 s on one H100.", "HISS relaxation of the perfect supercell, and band edges in the primitive cell, in our DFT code (160 atoms): 38 s on one H200.", "r²SCAN in our DFT code: both charges' relaxations, the points of both curves, and the searches for lower electronic states (161 atoms): 1,255 s on 32 vCPUs (AMD EPYC 9755).", "r²SCAN relaxation of the perfect supercell, and band edges in the primitive cell, in our DFT code (160 atoms): 28 s on 32 vCPUs (AMD EPYC)."]}